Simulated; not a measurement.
{"formula": "C8H14N4O", "space_group": "P-1", "property": "spin–orbit splittings at the band edges", "method": {"name": "r²SCAN with spin–orbit coupling", "program": "dft", "known_error": "In our tests on 11 semiconductors with no atom heavier than tellurium, r²SCAN's split-off energies were typically 5% under the measured ones (in Carrier and Wei, arXiv:cond-mat/0403409), while its gaps are usually too narrow, and its spin splittings have had only one test against measurement (Sakano et al., arXiv:1205.3005)."}, "notes": ["The bands, and so the gap, were made self-consistent with spin–orbit coupling, with no atom moved.", "The crystal has an inversion, which with time reversal keeps every level twofold, so no band's spins are split.", "Coordinates of k are in the reciprocal axes of the conventional cell.", "The remaining notes are on the crystal's structure and ground state.", "In a crystal of molecules, the gap in r²SCAN+rVV10 was typically 35 to 45% narrower than by G₀W₀ in our tests."], "structure": {"cell": {"a": 5.675, "b": 8.677, "c": 10.106, "alpha": 66.91, "beta": 79.73, "gamma": 87.89}, "sites": [["C", "2i", 0.0265, 0.2685, 0.2157], ["C", "2i", 0.1766, 0.1375, 0.305], ["C", "2i", 0.2492, 0.1552, 0.4332], ["C", "2i", 0.2648, 0.8535, 0.1353], ["C", "2i", 0.2648, 0.6166, 0.3807], ["C", "2i", 0.3471, 0.2234, 0.7582], ["C", "2i", 0.4099, 0.7192, 0.2293], ["C", "2i", 0.4512, 0.61, 0.1407], ["H", "2i", 0.0102, 0.3758, 0.2465], ["H", "2i", 0.0583, 0.0608, 0.1064], ["H", "2i", 0.0991, 0.3134, 0.0984], ["H", "2i", 0.0967, 0.1885, 0.4984], ["H", "2i", 0.0862, 0.5815, 0.3735], ["H", "2i", 0.155, 0.783, 0.7674], ["H", "2i", 0.248, 0.6887, 0.4491], ["H", "2i", 0.2462, 0.3351, 0.7099], ["H", "2i", 0.2459, 0.1465, 0.8651], ["H", "2i", 0.3196, 0.0388, 0.5025], ["H", "2i", 0.3426, 0.6381, 0.946], ["H", "2i", 0.3585, 0.5021, 0.4308], ["H", "2i", 0.3865, 0.256, 0.3956], ["H", "2i", 0.3702, 0.1513, 0.6901], ["O", "2i", 0.429, 0.5171, 0.8312], ["N", "2i", 0.1788, 0.9858, 0.1654], ["N", "2i", 0.2202, 0.8281, 0.0232], ["N", "2i", 0.2453, 0.0067, 0.2811], ["N", "2i", 0.3342, 0.6794, 0.0287]], "relaxed_in": "r²SCAN+rVV10", "starting_structure": "a measured one from the Crystallography Open Database"}, "values": {"r²SCAN_gap_without_the_coupling_eV": 3.2, "r²SCAN_gap_with_the_coupling_eV": 3.2, "valence_top_at": "zone-boundary point k = (0.5, 0.5, 0.5)", "conduction_bottom_at": "zone-boundary point k = (0, 0, 0.5)", "valence_spin_splitting_meV": 0, "valence_spin_splitting_coefficient_α_eV_Å": 0, "conduction_spin_splitting_meV": 0, "conduction_spin_splitting_coefficient_α_eV_Å": 0}, "ground_state": {"method": "r²SCAN+rVV10", "program": "dft", "energy_above_hull_meV_per_atom": 202, "magnetic_order": "none"}, "notes_on_the_results": {"notes": ["Without the coupling, neither edge is a threefold level that lies clear of the other bands, so no split-off energy is given.", "The remaining notes are on the crystal's structure and ground state.", "Its volume ends 10% smaller than in the measured structure from which it began. The calculation leaves out thermal and zero-point expansion."]}, "run_times": {"this_property": ["r²SCAN single point, 2 runs (54 atoms): 9 s (24 k-points) and 15 s (96 k-points) on 16 vCPUs.", "r²SCAN single point with band energies, 2 runs (54 atoms, 24 k-points): 8 s (bands at 52 k-points) and 9 s (bands at 68 k-points) on 16 vCPUs (AMD EPYC).", "r²SCAN+SOC single point with band energies (54 atoms, 24 k-points, with a search for the band edges over many further k-points): 21 s on 16 vCPUs (AMD EPYC).", "Together these used 17 vCPU-minutes."]}}